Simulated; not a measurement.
{"reaction": "ZrBr3 → ZrBr2 + Br", "what": "Loss of Br from zirconium tribromide as a radical, in the gas", "about": "Each species is calculated as one uncharged molecule in vacuum, in its lowest form found, whatever its form in a real solid, liquid or vapour. Molecules are chosen to fill series, and some have never been made.", "series": ["Loss of Br from MBr3 as a radical, in the gas", "Loss of X from ZrX3 as a radical, in the gas", "Loss of Br from ZrBrₙ as a radical, in the gas"], "method": {"program": "The DFT code, in Gaussian basis sets, with all electrons and scalar relativity (X2C).", "structures": "Shapes, conformers and spins were searched with the learned potential OrbMol-v2. The lowest few of each spin were then relaxed in PBE0-D3(BJ), which also gave the harmonic vibrations. That used x2c-TZVPPall on C and H, and the energies' basis on other atoms.", "energies": "Single points on those structures, each with a search for lower electronic states, in x2c-TZVPPall (quadruple zeta from K on) with added diffuse functions, and with no counterpoise correction. Open shells are unrestricted, and so is a singlet where that lowers it. Each species has the spin that is lowest in ωB97M-V, which is the main method. ωB97M(2) is a double hybrid. Its second-order term can fail badly for a partly filled d shell, above all in the first row.", "CCSD(T)": "On restricted Hartree–Fock orbitals, in x2c-TZVPPall, plus MP2's change on going to x2c-QZVPPall with added diffuse functions. Hf to Hg instead have cc-pwCVTZ-PP and cc-pwCVQZ-PP, with core potentials. The valence is correlated, with any shells just under it, and the rest is frozen. It isn't extrapolated to a complete basis.", "thermal_terms": "An ideal gas at 1 bar, of rigid rotors with PBE0-D3(BJ)'s unscaled harmonic vibrations. The entropy of modes under about 100 cm⁻¹ is damped by Grimme's formula. Only one conformer counts, so entropies and free energies of floppy molecules are rough. All the methods share these terms, and the spin–orbit shift.", "charges_and_bond_orders": "Intrinsic charges and spin populations come from the DFT code's own form of intrinsic atomic orbitals, and bond orders are Wiberg–Mayer indices in similar orbitals.", "spin_orbit_coupling": "Its shift is that of self-consistent two-component PBE0, in a triple-zeta basis with spin–orbit core potentials on heavy atoms. A light degenerate radical has its first-order lowering instead, and a free F, Cl or Br atom has its hydride's shift plus that lowering (an atom's from the DFT code's built-in PBE atom)."}, "check_against_measurements": "This reaction counts as unchecked, as the check had too few cases like it. On 30 measured transition metals' bond enthalpies (nearly all to F, Cl or methyl, and none of them to Zr or Hf), ωB97M-V is off by a mean of 18 kJ/mol (4.8%), and passes the marks that were set beforehand.", "check_of_the_search": "Of 139 random reactions that were searched again, with 2.5 times the effort and other random starts, 0 of 263 species and 2 of 32 saddles came out over 4 kJ/mol lower. The largest fall in a barrier was 41 kJ/mol (13%). The reaction enthalpies moved by a mean of 0.1 kJ/mol (0.04%). That leaves out 1 whose repeat hadn't ended.", "doubts": ["Some of these results are doubtful; see the notes after them."], "products_less_reactants": {"enthalpy_at_298_K_kJ_per_mol": {"ωB97M-V": 433.0, "PBE0-D3(BJ)": 438.6, "r²SCAN-D4": 445.7, "ωB97M(2)": 443.4, "CCSD(T)": 445.3}, "agreement": "The 5 values agree on its sign. They span 13 kJ/mol, or 3% of ωB97M-V's.", "its_parts_kJ_per_mol": {"ωB97M-V electronic energy": 450.3, "spin–orbit shift": -15.6, "PBE0-D3(BJ) zero-point energy": -2.7, "heating to 298 K": 0.9}, "PBE0-D3(BJ)_entropy_at_298_K_J_per_mol_K": 136, "ωB97M-V_Gibbs_energy_at_1_bar_kJ_per_mol": {"298 K": 392, "500 K": 363, "700 K": 334}, "D3(BJ)_dispersion's_part_of_PBE0's_value_kJ_per_mol": 6.9}, "the_broken_bond_in_PBE0-D3(BJ)": {"ligand": "Br", "distances_Å": {"Zr–Br": 2.473}, "bond_order": 1.07, "relaxed_force_constant_N_per_m": 201, "ligand's_intrinsic_charge_e": -0.32, "ligand's_Bader_charge_e": -0.6, "electronic_energy_to_part_the_unrelaxed_fragments_kJ_per_mol": 462, "their_relaxation_afterwards_kJ_per_mol": {"the rest": -7, "the ligand": 0}}, "ceilings_on_the_rate": {"method": "A rough ceiling, as no path was searched: the equilibrium constant, times the rate at which the two products would rejoin if every collision of hard spheres 5 Å across did so, and at most kT/h. A barrier to rejoining, a change of spin or the need to line up makes the real rate lower, perhaps by powers of ten. It's the forward rate alone, in the high-pressure limit, so a small molecule at a reactor's pressure can be far slower, and a surface far faster. The rates aren't checked against measurements, and an error of 10 kJ/mol changes one 8-fold at 300 °C. The methods share their entropies, whose error can be tenfold too, and isn't in the spread.", "200 °C": {"log10_of_the_rate_per_s": {"ωB97M-V": -30.8, "PBE0-D3(BJ)": -31.5, "r²SCAN-D4": -32.2, "ωB97M(2)": -32.0, "CCSD(T)": -32.2}, "spread_across_methods_in_powers_of_ten": 1.4, "in_ωB97M-V": {"set_by": "the products' parting", "ΔH_kJ_per_mol": 432, "log10_of_the_prefactor_of_exp(−ΔH/RT)_per_s": 16.9}}, "300 °C": {"log10_of_the_rate_per_s": {"ωB97M-V": -22.5, "PBE0-D3(BJ)": -23.0, "r²SCAN-D4": -23.6, "ωB97M(2)": -23.4, "CCSD(T)": -23.6}, "spread_across_methods_in_powers_of_ten": 1.2, "in_ωB97M-V": {"set_by": "the products' parting", "ΔH_kJ_per_mol": 432, "log10_of_the_prefactor_of_exp(−ΔH/RT)_per_s": 16.9}}, "400 °C": {"log10_of_the_rate_per_s": {"ωB97M-V": -16.6, "PBE0-D3(BJ)": -17.0, "r²SCAN-D4": -17.6, "ωB97M(2)": -17.4, "CCSD(T)": -17.6}, "spread_across_methods_in_powers_of_ten": 1.0, "in_ωB97M-V": {"set_by": "the products' parting", "ΔH_kJ_per_mol": 432, "log10_of_the_prefactor_of_exp(−ΔH/RT)_per_s": 16.9}}}, "species": [{"species": "ZrBr3", "name": "zirconium tribromide", "formula": "Br3Zr", "spin": "doublet", "⟨S²⟩_in_ωB97M-V": 0.752, "starts_relaxed": {"by the learned potential": 16, "by DFT, until clearly higher": 5}, "in_PBE0-D3(BJ)": {"bonds_to_the_centre": [{"ligand": "Br", "count": 3, "distances_Å": {"Zr–Br": 2.473}, "bond_order": 1.07, "relaxed_force_constant_N_per_m": 201, "ligand's_intrinsic_charge_e": -0.32}], "angles_degrees": {"Br–Zr–Br": [120]}, "centre's_charge_e": {"intrinsic": 0.97, "Bader": 1.81}, "centre's_intrinsic_spin_population": 1.07, "dipole_moment_D": 0.0, "highest_filled_level_eV": -6.24, "orbital_gap_eV": 3.51, "zero_point_energy_kJ_per_mol": 6.1, "entropy_at_298_K_J_per_mol_K": 370, "strongest_harmonic_infrared_bands_[cm⁻¹,km/mol]": [[318, 151]], "atoms_Å": "Zr 0.000 0.000 0.000; Br -0.442 1.225 -2.102; Br -1.760 -0.173 1.729; Br 2.205 -1.055 0.374"}}, {"species": "ZrBr2", "name": "zirconium dibromide", "formula": "Br2Zr", "spin": "triplet", "⟨S²⟩_in_ωB97M-V": 2.003, "spins_tried": ["singlet", "triplet"], "electronic_energies_of_other_low_spins_over_this_one_kJ_per_mol": {"broken-symmetry singlet (a mixture of spins, with ⟨S²⟩ = 0.87 in ωB97M-V)": {"ωB97M-V": 8.6, "PBE0-D3(BJ)": 16.4, "r²SCAN-D4": 16.7, "ωB97M(2)": 14.7}}, "starts_relaxed": {"by the learned potential": 18, "by DFT, until clearly higher": 6}, "in_PBE0-D3(BJ)": {"bonds_to_the_centre": [{"ligand": "Br", "count": 2, "distances_Å": {"Zr–Br": 2.495}, "bond_order": 1.01, "relaxed_force_constant_N_per_m": 181, "ligand's_intrinsic_charge_e": -0.38}], "angles_degrees": {"Br–Zr–Br": [146]}, "centre's_charge_e": {"intrinsic": 0.77, "Bader": 1.31}, "centre's_intrinsic_spin_population": 2.06, "dipole_moment_D": 1.55, "highest_filled_level_eV": -5.76, "orbital_gap_eV": 2.9, "zero_point_energy_kJ_per_mol": 3.4, "entropy_at_298_K_J_per_mol_K": 331, "strongest_harmonic_infrared_bands_[cm⁻¹,km/mol]": [[226, 5], [307, 93]], "atoms_Å": "Zr 0.000 0.000 0.000; Br 2.419 0.451 0.413; Br -2.084 0.739 -1.155"}}, {"species": "Br", "name": "bromine atom", "formula": "Br", "smiles": "[Br]", "spin": "doublet", "⟨S²⟩_in_ωB97M-V": 0.752}], "notes_on_the_results": {"doubts": ["In ωB97M-V the broken-symmetry singlet (a mixture of spins, with ⟨S²⟩ = 0.87 in ωB97M-V) of ZrBr2 is only 9 kJ/mol higher, which is too little to be sure of its spin."]}, "run_times": ["search over shapes, conformers and spins, with the learned potential OrbMol-v2, 2 runs (3 to 4 atoms): 14 to 15 s each on 4 vCPUs (AMD EPYC).", "PBE0-D3(BJ) relaxations and vibrations, in the DFT code, 3 runs (1 to 4 atoms): 7 to 1,907 s each on 4 vCPUs (AMD EPYC, Intel Xeon).", "single points in four functionals, with PBE0's charges and bond orders, in the DFT code, 4 runs (1 to 4 atoms): 12 to 356 s each on 4 vCPUs (AMD EPYC, Intel Xeon).", "PBE0 single points without and with spin–orbit coupling, in the DFT code, 3 runs (2 to 4 atoms): 3 to 111 s each on 4 vCPUs (AMD EPYC, Intel Xeon).", "CCSD(T) in a triple-zeta basis, and MP2 in a quadruple-zeta one, in the DFT code (4 atoms): 247 s on 16 vCPUs (AMD EPYC).", "CCSD(T) in a triple-zeta basis, and MP2 in a quadruple-zeta one, in the DFT code (3 atoms): 148 s on 8 vCPUs (AMD EPYC).", "CCSD(T) in a triple-zeta basis, and MP2 in a quadruple-zeta one, in the DFT code (1 atoms): 4 s on 4 vCPUs (AMD EPYC).", "PBE0-D3(BJ) single points of the two unrelaxed fragments, in the DFT code (3 atoms): 23 s on 4 vCPUs (Intel Xeon)."]}